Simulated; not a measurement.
{"material": "amorphous Ta₆₉Si₃₁ oxide", "family": "optical oxide films and glasses", "design": {"base": "Ta", "second": "Si", "second_percent": 31, "third": null, "third_percent": 0, "fourth": null, "fourth_percent": 0}, "nominal_atomic_percent": {"O": 70.1, "Si": 9.27, "Ta": 20.63}, "method": "One cell of this glass, which learned potentials quenched from the melt and DFT then relaxed. One cell's values scatter about the glass's. Springs kept the hot anions from pairing. So fast a quench leaves more disorder than a real glass has, and the composition may really crystallise or unmix. VASP then calculated the cells in r²SCAN+rVV10 at one k-point, without spin. A cell counts as relaxed if no force is over 0.15 eV/Å. A learned potential proposes how the ions follow a strain or a field, and directions in which it slides are pinned. That can leave one cell's modulus a fifth too high. The moduli are Voigt's averages, an upper bound. Neighbours are counted within 1.32 times the cation's usual distance to its three nearest anions, and their means are over the cations. The mean bond length averages each kind of bond's median. The formation energy is from the elements' crystals and molecules, whose runs had their own cutoff and k-meshes, with no correction. The electrons' responses are plain r²SCAN's. The spectrum is of independent electrons on a finer mesh, with the empty bands raised by HSE06's shift. Tauc's line is fitted where α is 30,000 to 200,000 per cm, and no gap is given where it ends well below the cells' lowest transitions. The index is at 633 nm, from ε∞ in a finite field, with that spectrum's dispersion.", "check_against_measurements": {"summary": "Against measurements on dense films and bulk glasses of oxides and oxynitrides, this method's mean error, and its root-mean-square error in a change, were: density 1% low and 5% (45 cases); Young's modulus 18% low and 21% (29 cases); index 1% high and 3% (34 cases); dielectric constant κ 3% low and 37% (76 cases); Tauc gap 13% low and 23% (31 cases, and 1 with no value). Over amorphous materials of all sorts, they were 1% high and 2% for 50 bond lengths, and 1% high and 13% for 53 coordination numbers. No formation energy or thermal conductivity was compared.", "properties": {"density": {"bar": "met", "least_change_taken_as_resolved": "12%"}, "Young's modulus": {"bar": "missed, with an error in a change of 21% (23% among films), against a bar of 11% and 64% for predicting no change", "least_change_taken_as_resolved": "26%"}, "refractive index": {"bar": "missed, with an error in a change of 4.1% among films, against a bar of 3.5% and 19% for predicting no change", "least_change_taken_as_resolved": "7%"}, "dielectric constant κ": {"bar": "missed, with an error in a change of 37% (45% among films), against a bar of 15% and 90% for predicting no change", "least_change_taken_as_resolved": "57%"}, "Tauc gap": {"bar": "missed, with an error in a change of 23%, against a bar of 9% and 39% for predicting no change", "least_change_taken_as_resolved": "26%"}, "mean bond length": {"bar": "missed, with an error in a change of 2.7% among films, against a bar of 2% and 22% for predicting no change", "least_change_taken_as_resolved": "4%"}, "mean coordination number": {"bar": "missed, with an error in a change of 13% (15% among films), against a bar of 10% and 69% for predicting no change", "least_change_taken_as_resolved": "17%"}}}, "atoms_in_the_cell": {"O": 68, "Si": 9, "Ta": 20}, "density_g_per_cm3": 6.058, "youngs_modulus_gpa": 101.33, "mean_coordination": 5.103, "mean_bond_length_angstrom": 1.858, "formation_energy_ev_per_atom": -3.032, "static_dielectric_constant": 13.76, "refractive_index": 1.942, "tauc_gap_ev": 4.858, "bulk_modulus_gpa": 73.013, "shear_modulus_gpa": 39.935, "electronic_dielectric_constant": 3.636, "hse06_gap_between_levels_at_gamma_ev": 4.941, "failures": [], "structure_from_the_learned_potential": {"cubic_cell_side_angstrom": 11.127, "positions_angstrom": {"O": [[5.831, 8.32, 7.174], [5.853, 1.362, 4.509], [1.598, 6.448, 5.076], [2.651, 8.676, 11.004], [8.552, 2.169, 4.405], [11.111, 10.021, 8.231], [9.847, 2.062, 2.183], [4.908, 0.536, 0.799], [8.974, 7.037, 3.198], [1.287, 3.031, 5.047], [7.234, 5.906, 7.814], [8.846, 8.235, 10.264], [3.754, 7.527, 8.618], [4.151, 10.889, 6.1], [0.089, 9.134, 11.029], [3.136, 8.502, 6.4], [0.881, 7.455, 9.152], [4.567, 7.156, 4.42], [9.441, 0.782, 8.834], [6.219, 7.217, 9.862], [8.818, 3.097, 0.093], [7.277, 10.319, 10.077], [5.305, 4.82, 1.773], [2.602, 0.553, 10.538], [10.86, 4.338, 1.182], [3.982, 6.386, 0.086], [1.828, 2.922, 0.089], [10.089, 1.893, 6.561], [5.359, 9.191, 0.345], [5.91, 11.071, 7.678], [2.415, 7.675, 2.715], [7.748, 8.875, 4.727], [4.259, 4.578, 4.201], [4.437, 10.694, 3.211], [6.728, 5.513, 4.386], [0.849, 1.795, 9.03], [8.076, 9.257, 1.7], [2.358, 10.257, 1.77], [5.536, 2.991, 7.15], [1.974, 5.14, 9.977], [2.345, 0.998, 3.913], [7.523, 1.468, 6.705], [3.296, 2.634, 8.971], [1.334, 0.75, 6.44], [3.535, 2.211, 6.091], [4.637, 5.085, 8.914], [4.043, 10.097, 9.166], [8.566, 4.354, 2.47], [7.325, 1.153, 2.285], [10.919, 8.782, 2.56], [2.227, 9.608, 4.326], [8.745, 6.534, 5.793], [10.49, 4.928, 4.436], [6.737, 4.439, 10.488], [4.924, 5.595, 6.472], [1.208, 6.695, 0.664], [7.201, 2.029, 9.422], [10.214, 8.967, 5.214], [6.92, 6.967, 1.105], [8.84, 4.175, 8.888], [10.917, 4.979, 7.14], [8.398, 9.9, 7.469], [4.389, 2.564, 2.517], [2.66, 4.573, 2.125], [8.53, 4.029, 6.118], [2.402, 4.591, 6.891], [9.292, 10.938, 3.447], [9.613, 7.378, 7.906]], "Si": [[2.805, 10.693, 3.312], [8.656, 2.393, 5.992], [9.505, 3.48, 1.48], [2.141, 1.68, 5.382], [2.184, 1.972, 9.963], [4.141, 4.153, 2.652], [5.216, 5.718, 4.873], [7.869, 3.397, 9.961], [8.759, 1.275, 3.087]], "Ta": [[8.654, 5.461, 4.05], [10.54, 8.594, 9.364], [2.583, 6.971, 9.964], [4.373, 9.524, 7.384], [5.41, 1.284, 6.278], [7.624, 0.293, 8.624], [1.247, 8.514, 1.434], [2.793, 7.801, 4.605], [7.241, 8.668, 0.092], [5.446, 1.029, 2.538], [8.816, 8.512, 6.264], [3.923, 3.843, 7.666], [9.124, 9.041, 3.318], [0.863, 4.774, 5.641], [5.579, 6.638, 8.135], [5.779, 5.819, 0.227], [3.836, 10.271, 11.043], [9.063, 5.441, 7.475], [11.054, 0.776, 7.791], [1.48, 4.705, 0.656]]}}, "structure_relaxed_by_dft": {"cubic_cell_side_angstrom": 11.078, "positions_angstrom": {"O": [[5.84, 8.296, 7.134], [5.849, 1.369, 4.461], [1.583, 6.419, 5.003], [2.621, 8.642, 10.913], [8.526, 2.169, 4.365], [0.017, 10.014, 8.2], [9.847, 2.035, 2.164], [4.861, 0.596, 0.751], [8.923, 6.98, 3.193], [1.306, 3.024, 5.004], [7.226, 5.926, 7.836], [8.8, 8.165, 10.245], [3.743, 7.549, 8.565], [4.144, 10.854, 6.037], [0.081, 9.148, 10.969], [3.142, 8.456, 6.334], [0.862, 7.451, 9.094], [4.577, 7.123, 4.379], [9.402, 0.817, 8.814], [6.158, 7.215, 9.863], [8.759, 3.013, 0.08], [7.253, 10.259, 10.059], [5.244, 4.768, 1.789], [2.524, 0.524, 10.444], [10.787, 4.321, 1.118], [3.899, 6.329, 0.107], [1.902, 2.914, 0.134], [10.068, 1.922, 6.524], [5.325, 9.181, 0.382], [5.896, 11.004, 7.629], [2.47, 7.662, 2.646], [7.693, 8.844, 4.725], [4.214, 4.532, 4.229], [4.446, 10.623, 3.175], [6.687, 5.435, 4.372], [0.837, 1.901, 8.993], [8.025, 9.203, 1.722], [2.355, 10.241, 1.738], [5.56, 3.015, 7.104], [1.906, 5.115, 9.903], [2.36, 1.005, 3.893], [7.51, 1.44, 6.667], [3.329, 2.614, 8.952], [1.354, 0.756, 6.429], [3.545, 2.212, 6.085], [4.591, 5.094, 8.918], [4.054, 10.076, 9.124], [8.509, 4.307, 2.427], [7.321, 1.14, 2.244], [10.875, 8.718, 2.558], [2.192, 9.57, 4.283], [8.693, 6.488, 5.773], [10.431, 4.871, 4.417], [6.704, 4.417, 10.451], [4.917, 5.584, 6.47], [1.179, 6.685, 0.645], [7.104, 2.005, 9.378], [10.171, 8.866, 5.203], [6.849, 6.915, 1.15], [8.787, 4.11, 8.831], [10.889, 4.943, 7.128], [8.4, 9.831, 7.507], [4.32, 2.525, 2.533], [2.602, 4.566, 2.172], [8.468, 4.02, 6.076], [2.418, 4.581, 6.85], [9.273, 10.875, 3.459], [9.581, 7.321, 7.876]], "Si": [[2.81, 10.654, 3.289], [8.628, 2.385, 5.952], [9.462, 3.436, 1.445], [2.155, 1.678, 5.362], [2.179, 1.986, 9.924], [4.077, 4.112, 2.677], [5.184, 5.683, 4.861], [7.809, 3.356, 9.911], [8.746, 1.253, 3.059]], "Ta": [[8.6, 5.384, 4.027], [10.47, 8.59, 9.317], [2.554, 6.936, 9.891], [4.362, 9.492, 7.342], [5.421, 1.292, 6.236], [7.591, 0.28, 8.606], [1.242, 8.495, 1.407], [2.794, 7.767, 4.544], [7.185, 8.599, 0.117], [5.437, 1.028, 2.501], [8.759, 8.444, 6.256], [3.929, 3.829, 7.634], [9.082, 8.974, 3.32], [0.87, 4.756, 5.61], [5.551, 6.628, 8.114], [5.712, 5.773, 0.247], [3.794, 10.247, 11.0], [9.034, 5.399, 7.446], [11.022, 0.817, 7.775], [1.471, 4.696, 0.653]]}}, "run_times": ["melt and quench on the learned potential PET-MAD-S 1.6 (with VASP's single points, to correct its pressure), 6 runs (97 atoms): 3,244 to 5,644 s each on 4 vCPUs (Intel Xeon).", "r²SCAN+rVV10 relaxation in VASP, 6 runs (97 atoms): 358 to 1,249 s each on 16 vCPUs (AMD EPYC, Intel Xeon).", "r²SCAN response to a field in VASP, 4 runs (97 atoms): 1,051 to 2,048 s each on 16 vCPUs (AMD EPYC, Intel Xeon).", "r²SCAN+rVV10 force constants in VASP, 4 runs (97 atoms): 510 to 907 s each on 16 vCPUs (AMD EPYC, Intel Xeon).", "r²SCAN+rVV10 elastic constants in VASP, 6 runs (97 atoms): 760 to 1,517 s each on 16 vCPUs (AMD EPYC, Intel Xeon).", "HSE06 levels in VASP, 4 runs (97 atoms): 183 to 282 s each on 16 vCPUs (AMD EPYC, Intel Xeon).", "r²SCAN optical spectrum in VASP, 4 runs (97 atoms): 427 to 927 s each on 16 vCPUs (AMD EPYC, Intel Xeon).", "r²SCAN response to a field in VASP (again, by damped steps, as the Born charges had missed their sum rule), 2 runs (97 atoms): 2,584 to 3,158 s each on 16 vCPUs (AMD EPYC)."]}